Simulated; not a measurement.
{"formula": "V3C2As", "space_group": "P6_3/mmc", "property": "optical response and colour of a metal", "method": {"name": "r²SCAN", "program": "dft", "known_error": "In our tests on 21 metals, its reflectance near 633 nm missed the measured one by 4 percentage points in the median, but by 19 to 28 in copper, TiN and AuAl₂, and in an earlier test by 38 in VN."}, "notes": ["The spectrum is that of independent particles, without local fields or spin–orbit coupling. The free electrons' damping isn't calculated, but taken as 0.1 eV. The transitions between bands are smeared by 0.1 eV, and their lifetimes, which would smooth peaks and dips, are left out.", "A reflectance is a flat surface's at normal incidence, and the colour is that of its mirror reflection in daylight. They and ε are means over polarisations. The film is free-standing and has that mean ε, and the sunlight is AM1.5G. The sphere is far smaller than the wavelength, and a value for a range is a mean over photon energy.", "These are the figures of the magnetic order that is given, and can change much with that order. The plasma energy and colour can be far off if the moments are false.", "The lowest plasmon is taken as the first energy at which ε₁ rises through zero with an ε₂ under 2, or under 5 if that zero is sharp. The strongest peak of energy loss can lie far higher. Over 8 eV ε₁ often grazes zero, so the plasmon can be many eV wide, and another zero could have counted. Its energy hasn't been tested against measurement."], "caution": "The crystal's structure or ground state is in some doubt; see the notes after the results.", "structure": {"cell": {"a": 3.042, "c": 16.199}, "sites": [["V", "2a", 0, 0, 0], ["V", "4f", "1/3", "2/3", 0.1355], ["C", "4f", "1/3", "2/3", 0.5743], ["As", "2b", 0, 0, 0.25]], "relaxed_in": "r²SCAN", "starting_structure": "a calculated one from the Open Quantum Materials Database"}, "values": {"unscreened_plasma_energy_of_free_electrons_eV": 4.36, "least_unscreened_plasma_energy_over_polarisations_eV": 3.99, "polarisation_of_plasmon_and_onset": "across c", "lowest_plasmon_eV": 23.35, "interband_onset_eV": null, "reflectance_percent": {"450 nm": 45, "550 nm": 48, "633 nm": 62, "650 nm": 64}, "permittivity_at_633_nm": {"ε1": -8.2, "ε2": 17}, "interband_ε2": {"0.5 eV": 92, "0.75 eV": 44, "1 eV": 43, "1.25 eV": 37, "1.5 eV": 33, "2 eV": 15, "3 eV": 15, "5 eV": 13}, "plasmonic_quality_−ε1/ε2_at_633_nm": 0.49, "colour_CIELAB": {"L*": 76, "a*": 9, "b*": 6, "C*": 10}, "sunlight_absorbed_by_an_opaque_piece_percent": 39, "daylight_through_a_10_nm_film_percent": 33, "width_of_hyperbolic_range_eV": 0.0, "absorption_of_a_small_sphere_in_water_um2_per_um3": {"400 to 700 nm": 16, "700 to 1350 nm": 4.1}, "mean_interband_ε2_from_800_to_2500_nm": 45}, "ground_state": {"method": "r²SCAN", "program": "dft", "energy_above_hull_meV_per_atom": 62, "magnetic_order": "ferromagnetic", "kind_of_order_is_decided_in_this_method": false}, "notes_on_the_results": {"notes": ["The free electrons' plasma energy is 4.36 eV (4.5 across c and 4.0 along c). The plasmon is given for light polarised across c, where the crystal conducts best. That polarisation's ε₁ first rises through zero at 1.05 eV, but with an ε₂ of 29 that is too damped to count as a plasmon. The lowest zero that is sharp, or has little loss, is the plasmon at 23.35 eV.", "Up to 8 eV, the mean ε₂ of the transitions between bands has a local peak of 15 at 4.6 eV. For light polarised across c, the ε₂ of the transitions between bands is already over 1 at 0.3 eV, the lowest energy that is looked at, so no onset is given. A clear window, in which it stays under 1 just above the plasmon, is looked for only where the plasmon lies under 5 eV.", "At 633 nm, depending on the polarisation, it reflects 59% across c and 67% along c, a contrast of 8 points.", "The absorption of a small sphere of it in water has no strong, clear peak between 0.5 and 5 eV, but rises to 40 μm² per μm³ by 5 eV. The sphere's plasmon needs ε₁ near −3.5 and a small ε₂.", "From 2.20 eV to 2.76 eV, ε₁ is negative for one polarisation and positive for another, and that is the widest of several such stretches. But to count as hyperbolic it has to be larger in size than ε₂ in both, and no such range is 0.05 eV wide. Within that stretch it comes nearest at 2.39 eV, where ε is 5.0 + 12i across c and −4.7 + 11i along c.", "The remaining notes are on the crystal's structure and ground state.", "The magnetic order is undecided, since the lowest states are too close to rank with confidence. DFT often gives a metal weak moments that the real one lacks, so this one's may not be real."]}, "run_times": {"this_property": ["r²SCAN single point with independent-particle optics (12 atoms, 768 k-points, 142 bands, k·p interpolation between the k-points, spin-polarised): 46 s on 16 vCPUs (AMD EPYC)."]}}